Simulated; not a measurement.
{"formula": "Sr2Pd4Al3", "space_group": "Cmce", "property": "relaxed structure and formation energy", "method": {"name": "r²SCAN", "program": "dft", "known_error": "On alloys and other crystals with few anions or none in our tests, it missed measured formation enthalpies by 0.05 eV per atom and volumes by 1.5% on average. Its competing phases and elements may have used any of our builds. Put on one zero, their energies agreed within 0.13 meV per atom in nine of ten, but about one magnetic run in fifty ended in another state."}, "notes": ["A learned potential took the relaxation's first steps, and DFT finished it. No distortion of lower symmetry was looked for, except any that an order of spins or orbitals brings, so the crystal may be unstable against one.", "The hull is built from a list of measured and predicted phases of these elements, in the same method. Most of those were relaxed by a learned potential and then loosely by DFT, which in a few left the potential's cell as it was.", "In our tests the cohesive energies of 22 transition metals missed by 0.4 eV per atom on average, and a compound carries its elements' errors in proportion.", "The states at the Fermi level are averaged over about 0.1 eV.", "A label such as Pd1 counts that element's sites, in the structure's order.", "The formation energy is relative to fcc Sr (ferromagnetic in r²SCAN, unlike the real metal; the moments lower that metal by about 8 meV per Sr atom), fcc Pd (ferromagnetic in r²SCAN, unlike the real metal; the moments lower that metal by about 10 meV per Pd atom) and fcc Al.", "Our list of phases has no other structure of this formula, so none was compared."], "values": {"formation_energy_eV_per_atom": -0.738, "energy_above_hull_meV_per_atom": 62, "cohesive_energy_eV_per_atom": 4.16, "band_gap_eV": 0.0, "states_at_fermi_level_per_eV_per_atom": 0.42, "unenhanced_sommerfeld_coefficient_mJ_per_K2_per_mol_of_atoms": 0.99, "density_g_per_cm3": 6.49, "volume_Å3_per_atom": 19.38, "magnetic_order": "none", "dimensions_of_bonding": 3, "is_polar": false, "nearest_neighbours_Å": {"Pd–Al": 2.55, "Sr–Pd": 3.02}, "neighbours": {"Sr": "8 Pd at 3.02 to 3.38 Å, 7 Al at 3.26 to 3.55 Å and 3 Sr (1 at 3.65 and 2 at 3.79 Å)", "Pd1": "3 Al (1 at 2.55 and 2 at 2.60 Å), 4 Pd (2 at 2.89 and 2 at 3.14 Å) and 4 Sr (2 at 3.02 and 2 at 3.33 Å)", "Pd2": "5 Al (2 at 2.56, 2 at 2.67 and 1 at 2.97 Å), 2 Pd at 3.14 Å and 4 Sr (2 at 3.21, 1 at 3.26 and 1 at 3.38 Å)", "Al1": "6 Pd (4 at 2.60 and 2 at 2.97 Å) and 6 Sr (4 at 3.42 and 2 at 3.55 Å) [icosahedron]", "Al2": "5 Pd (1 at 2.55, 2 at 2.56 and 2 at 2.67 Å), 2 Al at 2.89 Å and 4 Sr (2 at 3.26 and 2 at 3.51 Å)"}, "lowest_mixture_of_other_formulas": [{"formula": "SrPd3Al2", "space_group": "P6/mmm", "share_of_atoms": 0.533, "formation_energy_eV_per_atom": -0.858, "structure_is_by_analogy": true}, {"formula": "Sr2Pd4Al5", "space_group": "Pnma", "share_of_atoms": 0.244, "formation_energy_eV_per_atom": -0.77, "structure_is_from": "the Materials Project"}, {"formula": "Sr2Pd2Al", "space_group": "C2/c", "share_of_atoms": 0.222, "formation_energy_eV_per_atom": -0.692, "structure_is_by_analogy": true}], "energy_above_that_mixture_meV_per_atom": 62}, "structure": {"cell": {"a": 5.78, "b": 15.9, "c": 7.592}, "sites": [["Sr", "8f", 0, 0.1066, 0.4113], ["Pd", "8e", 0.25, 0.4342, 0.25], ["Pd", "8f", 0, 0.1867, 0.0159], ["Al", "4a", 0, 0, 0], ["Al", "8e", 0.25, 0.2735, 0.25]], "relaxed_in": "r²SCAN", "before_relaxation": {"source": "a calculated one from the Alexandria database", "space_group": "Cmce", "cell": {"a": 5.84, "b": 15.912, "c": 7.656}, "sites": [["Sr", "8f", 0, 0.107, 0.4109], ["Pd", "8e", 0.25, 0.4354, 0.25], ["Pd", "8f", 0, 0.1865, 0.0172], ["Al", "4a", 0, 0, 0], ["Al", "8e", 0.25, 0.2738, 0.25]]}}, "notes_on_the_results": {"notes": ["The Sr₂Pd₂Al in the mixture lies 5 meV per atom below a measured form, which is in space group Fdd2 (COD 1561386).", "No lower state came from starting with parallel spins."]}, "run_times": {"relaxation_and_ground_state": ["The learned potential PET-MAD, first guess at the structure, which DFT may not use (18 atoms): 11 s on 4 vCPUs (AMD EPYC).", "r²SCAN single point, 2 runs (18 atoms): 31 s (96 k-points, light settings) and 41 s (24 k-points, spin-polarised) on 4 vCPUs (Intel Xeon).", "r²SCAN single point, 3 runs (18 atoms): from 11 s (96 k-points, spin-polarised, light settings) to 23 s (320 k-points) on 16 vCPUs (Intel Xeon), summing to 49 s.", "r²SCAN relaxation (18 atoms, 120 k-points, 5 steps): 27 s on 16 vCPUs (Intel Xeon).", "r²SCAN single point with band energies (18 atoms, 144 k-points, bands at 134 k-points): 64 s on 16 vCPUs (Intel Xeon).", "Together these used 43 vCPU-minutes."]}}